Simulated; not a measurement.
{"formula": "Cs3CaHg2F9", "space_group": "P-3m1", "property": "relaxed structure and formation energy", "method": {"name": "r²SCAN", "program": "dft", "known_error": "On oxides and halides in our tests, it missed measured formation enthalpies by 0.07 eV per atom and volumes by 1% on average. Its competing phases and elements may have used any of our builds. Put on one zero, their energies agreed within 0.13 meV per atom in nine of ten, but about one magnetic run in fifty ended in another state."}, "notes": ["A learned potential took the relaxation's first steps, and DFT finished it. No distortion of lower symmetry was looked for, except any that an order of spins or orbitals brings, so the crystal may be unstable against one.", "The values with spin–orbit coupling rest on a further run, with no atom moved. All the others leave it out.", "The hull is built from a list of measured and predicted phases of these elements, in the same method. Most of those were relaxed by a learned potential and then loosely by DFT, which in a few left the potential's cell as it was.", "A label such as Cs1 counts that element's sites, in the structure's order.", "The formation energy is relative to bcc Cs, fcc Ca, solid Hg and F₂ molecules.", "Our list of phases has no other structure of this formula, so none was compared.", "The gap of a halide in r²SCAN is typically 25 to 35% too narrow, by our tests.", "With spin–orbit coupling a gap in r²SCAN is usually too narrow, so it needn't be nearer the real one than the gap without."], "structure": {"cell": {"a": 6.449, "c": 7.905}, "sites": [["Cs", "1a", 0, 0, 0], ["Cs", "2d", "1/3", "2/3", 0.3274], ["Ca", "1b", 0, 0, 0.5], ["Hg", "2d", "1/3", "2/3", 0.8278], ["F", "3e", 0.5, 0, 0], ["F", "6i", 0.1638, 0.8362, 0.6632]], "relaxed_in": "r²SCAN", "before_relaxation": {"source": "a calculated one from the Alexandria database", "space_group": "P-3m1", "cell": {"a": 6.556, "c": 8.037}, "sites": [["Cs", "1a", 0, 0, 0], ["Cs", "2d", "1/3", "2/3", 0.3268], ["Ca", "1b", 0, 0, 0.5], ["Hg", "2d", "1/3", "2/3", 0.8271], ["F", "3e", 0.5, 0, 0], ["F", "6i", 0.1633, 0.8367, 0.6627]]}}, "values": {"formation_energy_eV_per_atom": -2.715, "energy_above_hull_meV_per_atom": 0, "cohesive_energy_eV_per_atom": 3.58, "band_gap_eV": 2.77, "gap_is_direct": true, "least_direct_gap_eV": 2.77, "density_g_per_cm3": 5.9, "volume_Å3_per_atom": 18.98, "magnetic_order": "none", "formation_energy_with_spin_orbit_eV_per_atom": -2.707, "band_gap_with_spin_orbit_eV": 2.66, "least_direct_gap_with_spin_orbit_eV": 2.66, "dimensions_of_bonding": 3, "is_polar": false, "nearest_neighbours_Å": {"Ca–F": 2.24, "Hg–F": 2.3, "Cs–F": 3.19}, "neighbours": {"Cs1": "12 F (6 at 3.22 and 6 at 3.23 Å) [CsF₁₂ cuboctahedron]", "Cs2": "12 F (3 at 3.19, 6 at 3.23 and 3 at 3.26 Å) [CsF₁₂ cuboctahedron]", "Ca": "6 F at 2.24 Å [CaF₆ octahedron]", "Hg": "6 F (3 at 2.30 and 3 at 2.31 Å) [HgF₆ octahedron]", "F1": "2 Hg at 2.31 Å (180° apart) and 4 Cs (2 at 3.19 and 2 at 3.22 Å)", "F2": "1 Ca at 2.24 Å, 1 Hg at 2.30 Å and 4 Cs (3 at 3.23 and 1 at 3.26 Å)"}, "shortest_distances_of_other_pairs_Å": {"Cs–Hg": 3.92, "Cs–Ca": 3.95}, "lowest_mixture_of_other_formulas": [{"formula": "CsHgF3", "space_group": "Pm-3m", "share_of_atoms": 0.667, "formation_energy_eV_per_atom": -2.203, "structure_is_from": "the Materials Project"}, {"formula": "CsCaF3", "space_group": "Pm-3m", "share_of_atoms": 0.333, "formation_energy_eV_per_atom": -3.74, "structure_is_from": "the Materials Project"}], "energy_above_that_mixture_meV_per_atom": 0}, "notes_on_the_results": {"notes": ["Through its 6 F, Ca shares corners with 6 Hg. Through its 6 F, Hg shares corners with 3 Ca and 3 Hg (Hg–F–Hg 180°). That count leaves out Cs.", "The relaxed crystal is itself among the listed phases, one from Alexandria.", "No moments survive from a start with parallel spins.", "The band gap is direct, at Γ. The valence bands are as high at L, to within 0.01 eV."]}, "run_times": {"relaxation_and_ground_state": ["The learned potential PET-MAD, first guess at the structure, which DFT may not use (15 atoms): 18 s on 4 vCPUs (AMD EPYC).", "r²SCAN single point, 3 runs (15 atoms): from 7 s (18 k-points) to 25 s (36 k-points, spin-polarised) on 4 vCPUs (Intel Xeon), summing to 56 s.", "r²SCAN relaxation (15 atoms, 36 k-points, 4 steps): 16 s on 4 vCPUs (Intel Xeon).", "r²SCAN single point with band energies (15 atoms, 36 k-points, bands at 64 k-points): 11 s on 16 vCPUs (Intel Xeon).", "r²SCAN single point with band energies (15 atoms, 36 k-points, bands at 38 k-points): 26 s on 4 vCPUs (Intel Xeon).", "r²SCAN+SOC single point with band energies, 2 runs (15 atoms, 18 k-points): 9 s (bands at 8 k-points) and 26 s (with a search for the band edges over many further k-points) on 16 vCPUs (Intel Xeon).", "Together these used 20 vCPU-minutes."]}}